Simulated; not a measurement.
{"compound": "Sn(C8H16NS2)2(C6H5)2", "formula": "C28H42N2S4Sn", "g_per_mol": 653.6, "ligands_with_charges_guessed_from_their_bond_lengths": {"C8H16NS2": "CCCCCCN(C)C(=S)[S-], bound by 1 S", "C6H5": "[c-]1ccccc1, bound by 1 C"}, "crystal": "The start is a measured structure (at 100 K, Ramasamy et al., 2013, doi:10.1021/cm301660n; COD 4001713). As it's used here, it's in C2/c and is made of molecules, with 6 C28H42N2S4Sn in a primitive cell.", "method": "Plane-wave PAW DFT in VASP 6.6.1, at 520 eV, without spin–orbit coupling. rev-vdW-DF2 relaxed the crystal, with its cell and in its starting symmetry unless a mode at Γ proved clearly unstable, and the free molecule. r²SCAN-D4, r²SCAN+rVV10 and, in all but the dearest crystals, PBE0-D4 are single points on those structures. The compound is taken to stay this crystal and to evaporate whole: melting, other crystal forms, the loss of a ligand and decomposition weren't calculated, so a value doesn't show that it can be sublimed. Each molecule is in a cube that keeps it over 9 Å from its images, with a dipole correction. The crystal's k-mesh is 1×1×1 for its energies, in a primitive cell of 16.3×16.3×18.7 Å, and repeats over at least 10.5 Å for its relaxation. PBE0's exact exchange is cut off at 7 Å in both phases. No larger or smaller molecule was tried in the vapour. Its vibrations weren't calculated, so it has no vapour pressure, and the crystal's stability is untested.", "known_errors": ["In a check against measurements, rev-vdW-DF2 met our marks for enthalpies and temperatures, but missed our mark for changes between like compounds. They're mostly halides, carbonyls, cyclopentadienyls and β-diketonates, with no amide or alkoxide. Some vibrations, single points and gases' shapes were redone after its first scores.", "On 69 measured crystals the enthalpy's mean error was 13% in rev-vdW-DF2, 13% in r²SCAN-D4, 19% in r²SCAN+rVV10 and 11% in PBE0-D4, with biases of +8%, +3%, +17% and +3%. Part of that is the measurements', as two of one compound differ by 13% on average, in the 39 that have several. In rev-vdW-DF2 the change between 92 like pairs was off by 14 kJ/mol (81% of its mean size), with the right sign in 40 of the 53 changes of 10 kJ/mol or more.", "On 29, the kelvins at which a measured pressure is reached were off by 8%, 12%, 8% and 12%, in that order of methods, and the pressures by a mean 1.0, 1.6, 1.0 and 1.7 powers of ten. For the 16 metal-organics, hypothetical packings included, log10 of the calculated pressure over the measured one averaged +1.2, +1.9, +0.1 and +2.4, and 9 M(acac)3's entropies of sublimation were 12 to 20% too high, which r²SCAN+rVV10's high enthalpies offset.", "Hypothetical packings were off by 24% in 25 enthalpies and 15% in 6 temperatures, in rev-vdW-DF2. The worst temperature, ZrBr4's, was off by -44%.", "A second DFT program, our DFT code, repeated 44 early crystals' static energies on the same structures. It differed by a mean 1.5% in r²SCAN+rVV10, but was always lower in rev-vdW-DF2: by 4 to 7% for compounds with carbon, and by up to 18% for halides.", "In small crystals, 680 eV (six tested) or finer grids (five) moved the static energies by 0.6% at most. Another 3 Å on the least vacuum and the mesh's least repeat (eleven) moved them by up to 0.3%, or 2% in SbI3. A larger cell for the vibrations moved six crystals' entropies by up to 1.6%, and their lowest optical modes by up to 7%, but in 39 whose first cell had forces of over 0.04 eV/Å it moved the entropy by up to 6%, and in 17 of those a low mode by 10 to 58%. ", "For a random 30 early molecules of over 35 atoms, a longer search of the gas's shapes, from another seed, gained at most 0.6 kJ/mol (0.3% of the static energy). "], "spin": {"net_unpaired_electrons": "0", "about": "No other spin of the crystal's own molecule was calculated."}, "sublimation": [{"change": "Sn(C8H16NS2)2(C6H5)2, crystal → Sn(C8H16NS2)2(C6H5)2, gas", "static_energy_kJ_per_mol": {"rev-vdW-DF2": 231.6, "r²SCAN-D4": 206.5, "r²SCAN+rVV10": 234.0, "PBE0-D4": 205.8, "range": "28.2 kJ/mol, 13% of their mean size"}, "enthalpy_at_298_K_kJ_per_mol_guessed_as_2RT_less": {"rev-vdW-DF2": 226.6, "r²SCAN-D4": 201.5, "r²SCAN+rVV10": 229.0, "PBE0-D4": 200.8, "range": "28.2 kJ/mol, 13% of their mean size"}}], "parts_of_the_first_static_energy_kJ_per_mol": {"parting_the_rigid_molecules_in_rev-vdW-DF2": 264.2, "their_relaxing_in_the_gas_in_rev-vdW-DF2": -32.6, "the_D4_term_of_r²SCAN-D4": 131.8, "the_D4_term_of_PBE0-D4": 217.0}, "in_rev-vdW-DF2": {"mean_bonds_Å": {"measured": {"Sn–S": 2.506, "Sn–C": 2.13}, "relaxed_crystal": {"Sn–S": 2.557, "Sn–C": 2.153}, "gas": {"Sn–S": 2.563, "Sn–C": 2.156}}, "crystal": {"density_g_per_cm3": 1.461, "short_contacts_between_molecules_Å": {"C···H": 2.56, "S···H": 2.71, "H···H": 2.16}, "space_group": "C2/c", "hall_symbol": "-C 2yc", "cell_Å_and_degrees": [27.446, 17.514, 18.682, 90.0, 96.937, 90.0], "fractional_sites": "Sn 0.6718 0.0288 0.7395; Sn 0.5000 0.4519 0.2500; S 0.6305 0.0791 0.8724; S 0.7064 0.0776 0.6049; S 0.6479 0.9210 0.8196; S 0.6985 0.9194 0.6625; S 0.5288 0.3998 0.1141; S 0.5247 0.5600 0.1686; N 0.6073 0.9517 0.9390; N 0.7306 0.9528 0.5366; N 0.0603 0.0202 0.0466; C 0.5093 0.1208 0.6292; C 0.8315 0.1326 0.8487; C 0.5139 0.0491 0.6619; C 0.5507 0.1666 0.6271; C 0.8278 0.0571 0.8246; C 0.7895 0.1784 0.8440; C 0.5599 0.0230 0.6926; C 0.5968 0.1405 0.6571; C 0.7825 0.0276 0.7948; C 0.7440 0.1487 0.8156; C 0.6264 0.9831 0.8827; C 0.7136 0.9818 0.5954; C 0.6014 0.0688 0.6901; C 0.7405 0.0735 0.7903; C 0.5894 0.0006 0.9939; C 0.7454 0.0042 0.4814; C 0.4080 0.7873 0.9552; C 0.4378 0.2708 0.7076; C 0.6044 0.8682 0.9479; C 0.7350 0.8708 0.5223; C 0.4179 0.8236 0.8838; C 0.3859 0.3031 0.7001; C 0.5612 0.8314 0.9012; C 0.7881 0.8423 0.5340; C 0.4706 0.8138 0.8668; C 0.3627 0.3077 0.6217; C 0.5101 0.8502 0.9210; C 0.8110 0.8412 0.6127; C 0.1650 0.8555 0.3444; C 0.6294 0.3049 0.3129; C 0.1539 0.9329 0.3499; C 0.5826 0.3317 0.2869; C 0.1071 0.9600 0.3236; C 0.0399 0.9945 0.1040; C 0.5714 0.4093 0.2921; C 0.0744 0.9662 0.9930; C 0.2219 0.2134 0.1756; C 0.5750 0.5999 0.0372; C 0.2330 0.1780 0.1047; C 0.1307 0.1105 0.0508; C 0.7001 0.7066 0.0380; C 0.6449 0.6934 0.0384; H 0.4731 0.1411 0.6064; H 0.3673 0.6556 0.8700; H 0.4812 0.0139 0.6645; H 0.5471 0.2232 0.6021; H 0.8608 0.0218 0.8270; H 0.2924 0.7380 0.8617; H 0.5632 0.9671 0.7191; H 0.6292 0.1765 0.6546; H 0.7802 0.9690 0.7740; H 0.7112 0.1849 0.8130; H 0.6185 0.0404 0.0162; H 0.5787 0.9644 0.0372; H 0.5576 0.0346 0.9704; H 0.7144 0.0401 0.4588; H 0.7581 0.9699 0.4381; H 0.7750 0.0423 0.5048; H 0.4195 0.7269 0.9581; H 0.3686 0.7896 0.9618; H 0.4276 0.8170 0.0021; H 0.4376 0.2103 0.6912; H 0.4556 0.2739 0.7635; H 0.4609 0.3028 0.6735; H 0.6024 0.8575 0.0055; H 0.6393 0.8433 0.9349; H 0.7122 0.8398 0.5573; H 0.7189 0.8616 0.4659; H 0.3927 0.7984 0.8393; H 0.4086 0.8850 0.8840; H 0.3625 0.2670 0.7308; H 0.3861 0.3605 0.7251; H 0.5665 0.7689 0.9043; H 0.5632 0.8467 0.8442; H 0.2885 0.2840 0.5116; H 0.8108 0.8770 0.5012; H 0.4738 0.8379 0.8126; H 0.4788 0.7521 0.8630; H 0.3619 0.2498 0.5975; H 0.3867 0.3422 0.5906; H 0.5070 0.8290 0.9760; H 0.5043 0.9127 0.9225; H 0.7873 0.8078 0.6450; H 0.8118 0.8996 0.6355; H 0.2020 0.8354 0.3634; H 0.6381 0.2443 0.3079; H 0.1823 0.9726 0.3731; H 0.5552 0.2914 0.2616; H 0.0991 0.0211 0.3266; H 0.1065 0.9320 0.0154; H 0.0834 0.9989 0.9462; H 0.5439 0.4269 0.9760; H 0.2481 0.1936 0.2212; H 0.7242 0.7763 0.1741; H 0.6848 0.6981 0.1878; H 0.5566 0.6359 0.0740; H 0.5611 0.6166 0.9814; H 0.2303 0.1152 0.1088; H 0.2716 0.1896 0.0971; H 0.1440 0.0922 0.1063; H 0.1483 0.0728 0.0140; H 0.7064 0.7685 0.0315; H 0.2117 0.1788 0.9897; H 0.6308 0.7297 0.0797; H 0.6258 0.7122 0.9858"}, "gas": {"Sn(C8H16NS2)2(C6H5)2": {"search": "The learned potential OrbMol-v2 relaxed 120 shaken starts, with any groups turned, and no other isomer tried. DFT relaxed the shape that it has in the crystal's start, and the potential's lowest. The second ended lower, by 18.5 kJ/mol.", "ligand_atoms_at_bonding_distance": "Sn has 2 C and 4 S", "dipole_D": 2.59, "structure_Å": "Sn -0.019 0.129 0.209; S 0.805 1.874 -1.919; S -0.693 -2.616 0.719; S 0.357 2.550 0.960; S -0.692 -0.324 2.640; N 1.266 4.281 -0.825; N -1.494 -2.765 3.276; C -4.480 0.295 -1.942; C 4.659 -1.488 0.012; C -3.374 -0.134 -2.679; C -4.321 0.669 -0.607; C 4.293 -0.483 0.908; C 3.701 -2.042 -0.840; C -2.111 -0.182 -2.085; C -3.060 0.611 -0.006; C 2.971 -0.026 0.951; C 2.379 -1.597 -0.792; C 0.851 3.005 -0.654; C -1.002 -2.004 2.272; C -1.952 0.188 -0.746; C 2.012 -0.586 0.102; C 1.277 5.225 0.290; C -1.732 -2.199 4.601; C 4.817 0.352 -3.722; C -4.287 -3.867 -1.961; C 1.857 4.754 -2.083; C -1.948 -4.145 3.067; C 4.738 1.297 -2.525; C -4.448 -3.222 -0.587; C 3.378 4.929 -1.974; C -3.480 -4.253 3.067; C 4.224 2.687 -2.897; C -4.005 -4.135 0.556; C 4.130 3.624 -1.690; C -4.153 -3.476 1.930; H -5.466 0.337 -2.410; H 5.692 -1.841 -0.023; H -3.492 -0.429 -3.725; H -5.183 1.007 -0.026; H 5.038 -0.047 1.578; H 3.983 -2.830 -1.543; H -1.251 -0.499 -2.682; H -2.947 0.898 1.044; H 2.696 0.768 1.650; H 1.636 -2.057 -1.450; H 0.303 5.224 0.801; H 1.475 6.228 -0.106; H 2.054 4.970 1.030; H -1.959 -3.019 5.294; H -2.578 -1.491 4.594; H -0.840 -1.664 4.955; H 3.823 0.220 -4.181; H 5.183 -0.643 -3.427; H 5.493 0.744 -4.500; H -4.606 -3.187 -2.766; H -4.884 -4.791 -2.044; H -3.233 -4.133 -2.146; H 1.379 5.716 -2.337; H 1.595 4.029 -2.864; H -1.525 -4.491 2.116; H -1.522 -4.765 3.875; H 4.066 0.867 -1.762; H 5.732 1.385 -2.049; H -3.851 -2.294 -0.545; H -5.501 -2.920 -0.433; H 3.600 5.672 -1.187; H 3.732 5.372 -2.922; H -3.740 -5.325 2.998; H -3.866 -3.907 4.042; H 3.226 2.573 -3.358; H 4.879 3.141 -3.664; H -2.950 -4.411 0.386; H -4.588 -5.076 0.536; H 5.150 3.863 -1.338; H 3.638 3.092 -0.855; H -3.734 -2.453 1.888; H -5.226 -3.355 2.159"}}}, "run_times": ["r²SCAN single point on a molecule, to choose its spin, in VASP (77 atoms): 114 s on 32 vCPUs (Intel Xeon).", "rev-vdW-DF2 relaxation of a crystal and its cell in VASP (462 atoms): 5,284 s on 32 vCPUs (AMD EPYC).", "single points on a crystal, up to r²SCAN+rVV10, in VASP (462 atoms): 3,142 s on 32 vCPUs (AMD EPYC).", "single points on a crystal, up to PBE0, in VASP (462 atoms): 7,419 s on 32 vCPUs (AMD EPYC).", "rev-vdW-DF2 single point on a molecule in its crystal's shape, in VASP, 2 runs (77 atoms): 224 to 233 s each on 32 vCPUs (AMD EPYC).", "a search of a molecule's shapes, with the learned potential OrbMol-v2 (77 atoms): 1,156 s on 8 vCPUs (AMD EPYC).", "rev-vdW-DF2 relaxation of a molecule in VASP, 2 runs (77 atoms): 981 to 1,924 s each on 32 vCPUs (AMD EPYC).", "single points on a molecule, up to r²SCAN+rVV10, in VASP (77 atoms): 978 s on 32 vCPUs (Intel Xeon).", "single points on a molecule, up to PBE0, in VASP (77 atoms): 2,574 s on 32 vCPUs (Intel Xeon)."]}